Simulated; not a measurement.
{"formula": "SrTiV2O8", "space_group": "C2/m", "property": "electronic permittivity and Born charges", "method": {"name": "HSE06 perturbation theory, with the ions held, on the structure from r²SCAN", "program": "dft", "known_error": "In our tests of HSE06 on 19 crystals without moments, the electronic permittivity was typically 2% from the measured one, and at worst 35% too low."}, "notes": ["The indices and the reflectance, at normal incidence, hold well below the gap and above the vibrations, and the polarisability is by Clausius and Mossotti's relation. A single permittivity is a mean over directions, and the single index and the reflectance follow from the mean electronic permittivity. The principal indices are listed lowest first, and the birefringence is their spread.", "Tensors have x along a and y in the plane of a and b, and a Born tensor is that of the atom at its site's listed position, with a row for each direction of the field. An element's sites are numbered in the structure's order.", "The structure's stability wasn't tested in HSE06.", "The remaining notes are on the crystal's structure and ground state.", "In our tests on thirteen oxides of pentavalent V, the gap in r²SCAN was from 13% narrower than the measured one to 30% wider, and more often wider."], "caution": "The crystal's structure or ground state is in some doubt; see the notes after the results.", "values": {"electronic_permittivity": 3.91, "refractive_index": 1.98, "principal_refractive_indices": [1.898, 1.99, 2.04], "birefringence": 0.142, "reflectance_below_the_gap": 0.108, "electronic_polarisability_Å3_per_formula_unit": 20.2, "electronic_permittivity_tensor": [[3.96, 0, 0.04], [0, 4.16, 0], [0.04, 0, 3.61]], "born_charges_e": [{"site": "Sr", "mean": 2.7, "tensor": [[2.42, 0, 0.45], [0, 2.42, 0], [-0.42, 0, 3.27]]}, {"site": "Ti", "mean": 6.8, "tensor": [[7.58, 0, -2.13], [0, 7.63, 0], [1.55, 0, 5.19]]}, {"site": "V", "mean": 4.42, "tensor": [[4.45, 0, 0.9], [0, 4.96, 0], [-0.27, 0, 3.86]]}, {"site": "O1", "mean": -2.42, "tensor": [[-4.63, 0, -1.89], [0, -0.93, 0], [-1.83, 0, -1.71]]}, {"site": "O2", "mean": -1.64, "tensor": [[-1.27, 0, 0.49], [0, -0.8, 0], [1.09, 0, -2.83]]}, {"site": "O3", "mean": -2.56, "tensor": [[-1.77, -1.7, 0.67], [-1.49, -4.13, 1.19], [0.22, 0.82, -1.78]]}]}, "structure": {"cell": {"a": 8.569, "b": 5.608, "c": 7.175, "beta": 91.98}, "sites": [["Sr", "2a", 0, 0, 0], ["Ti", "2c", 0, 0, 0.5], ["V", "4i", 0.367, 0, 0.7182], ["O", "4i", 0.2213, 0, 0.5523], ["O", "4i", 0.2962, 0, 0.9287], ["O", "8j", 0.022, 0.2403, 0.3037]], "relaxed_in": "r²SCAN", "starting_structure": "a calculated one, made by putting other elements into a structure from the Materials Project or the Crystallography Open Database and relaxing it with the learned potential PET-OMat"}, "ground_state": {"method": "r²SCAN", "program": "dft", "energy_above_hull_meV_per_atom": 5, "magnetic_order": "none"}, "notes_on_the_results": {"notes": ["The remaining notes are on the crystal's structure and ground state.", "The crystal lies 5 meV per atom above another structure of this formula, one built by analogy with a form of SrTiP₂O₈, in space group C2/c."]}, "run_times": {"this_property": ["HSE06 single point (12 atoms, 36 k-points): 9 s on 16 vCPUs (AMD EPYC).", "HSE06 DFPT permittivity and Born charges with their ground state (12 atoms, 36 k-points, further k-points of its own for the field's response): 57 s on 16 vCPUs (AMD EPYC).", "Together these used 18 vCPU-minutes."]}}